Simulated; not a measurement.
{"material": "amorphous SiO₂/largely crystalline HfO₂ with an oxide layer of 50% Sc and 50% Y", "family": "dipole layers between amorphous silica and largely crystalline hafnia", "design": {"dopant": "Y", "codopant": "Sc", "share": 50}, "added_cations_1e14_per_cm2": {"Sc": 3.63, "Y": 3.63}, "method": "Learned potentials made this structure. NEP89 quenched the two films, and PET-MAD relaxed them, and then, with every mass set to 25 u, melted the middle of the stack at 5000 K, held it at 3200 K for 4.5 ps, cooled it to 1400 K in 9 ps and then to 100 K, and relaxed it. r²SCAN at 500 eV (PAW, Γ point, dipole correction) then relaxed it for up to 12 steps, towards 0.12 eV/Å. Atoms tagged 0 stayed where the potentials put them, and those tagged 2 moved as one body. The undoped stacks' and crystalline oxides' values were calculated beforehand in the DFT code, with the same PAW files. A threshold shift is the vacuum step of a blank, which is the same stack with a layer of HfO₂, less this stack's.", "check_against_measurements": "This method missed its check: for six elements, differences between mean shifts were 0.32 V off, where 0.25 was allowed and predicting no change gives 0.44. That supports a large change's direction, and not its size. The other quantities are unchecked. Measured with Sc alone, in other stacks: −0.05 V for a whole film of its oxide, with fixed charge taken out (Adachi et al., ECS Transactions 11(4), 157, 2007). Measured with Y alone, in other stacks: −0.14 V for 0.1 nm of its oxide, and −0.22 V for 0.7 nm (Zheng et al., IEEE Transactions on Electron Devices, 2022).", "limits": "There is no silicon channel, gate metal or fixed charge, and the layer was put at the interface by hand. The potentials have no explicit long-range electrostatics. PET-MAD's energies favour large dipoles more than r²SCAN's do, so it probably exaggerates differences between layers. The slab's free faces can set its gap. The melt's height is fixed by an assumed volume for each oxide, which the added thickness mostly repeats.", "note": "This is one small glass. Its step scatters from glass to glass by 0.6 to 1.2 V, depending on the layer, so only the mean of many is a prediction. A state's shares are as the DFT code divides it among the atoms, and another division would give other shares.", "zero_of_the_shifts": "The blank only adds HfO₂ to HfO₂, which should shift nothing, yet its vacuum step lies 0.26 ± 0.05 V from that of the stack with no layer, for an unknown cause. So the zero of these shifts is unsure by about that much, and those from the blank were mostly more negative than the measured ones.", "threshold_shift_of_all_cells_V": {"mean": -0.287, "standard_error": 0.081, "cells": 128, "mean_from_the_stack_with_no_layer": -0.023}, "r2SCAN": {"vacuum_step_hafnia_less_silica_eV": -0.544, "slab_gap_eV": 4.028, "highest_filled_state_shares": {"O": 0.96, "Si": 0.0, "Hf": 0.04, "Y": 0.0, "Sc": 0.0}, "lowest_empty_state_shares": {"O": 0.39, "Si": 0.01, "Hf": 0.22, "Y": 0.1, "Sc": 0.27}, "threshold_shift_V": -0.949, "largest_force_left_eV_per_angstrom": 0.259, "dopants": {"Sc": {"effective_coordination_number": 5.23, "oxygen_bond_angstrom": 2.081, "share_of_its_oxygens_on_Si": 0.63, "share_of_its_oxygens_on_Hf": 0.42}, "Y": {"effective_coordination_number": 5.9, "oxygen_bond_angstrom": 2.29, "share_of_its_oxygens_on_Si": 0.57, "share_of_its_oxygens_on_Hf": 0.33}}, "Si_O_Si_bridges": 39, "oxygens_on_one_Si": 18, "O_O_bonds": 0}, "HSE06_on_that_structure": {"vacuum_step_hafnia_less_silica_eV": -0.635, "slab_gap_eV": 5.15}, "structure_from_the_learned_potentials": {"cell_angstrom": [10.5, 10.5, 29.0], "elements": "O Si Si O O Si Si O O Si O O Si O O O O O Si O O O O O O O O O Si O O Si O O O Si Si O O O Si O O O Si O O Si O O Si Si Si O Si O O O O Si O O Si Si Si O Si Si O O O O Hf Hf O Hf Hf O O O Hf Hf O O O O O O O O O O Hf O O O Hf Hf Hf O O O O O O Hf O Hf O O O O O O O O O Hf Hf Hf O O O Hf O O O Hf O O Hf Hf Hf O O Hf O O Hf O O Hf O Hf O O Y O O Sc Y Y O Y O Sc O Sc Sc O O O O O", "tags": "10001011111010010011000010101010111011110000100001011100011010100010011012111211221212221212222112122111222112121122222121111112121121222211112211111111111111111111", "positions_angstrom": [[2.618, 1.632, 10.288], [2.773, 7.508, 6.129], [5.548, 6.995, 6.933], [3.584, 1.217, 7.874], [2.171, 7.076, 16.489], [3.217, 6.475, 8.639], [10.447, 4.71, 10.566], [3.401, 6.119, 12.868], [4.66, 0.079, 10.289], [5.01, 0.308, 11.882], [10.395, 0.301, 9.76], [2.497, 7.604, 7.728], [1.564, 8.566, 16.286], [8.548, 8.969, 5.971], [0.393, 4.509, 6.707], [1.858, 1.826, 15.904], [6.854, 7.806, 7.445], [10.115, 5.268, 9.07], [3.963, 1.314, 9.459], [6.548, 10.375, 12.322], [9.142, 8.653, 8.541], [6.147, 5.694, 6.171], [2.276, 0.732, 5.741], [8.913, 0.657, 7.508], [1.702, 2.414, 12.686], [10.33, 0.14, 5.364], [1.426, 9.523, 17.643], [8.212, 4.478, 7.415], [2.044, 2.821, 11.19], [4.796, 1.503, 5.591], [6.29, 4.48, 10.676], [2.027, 4.667, 6.661], [3.06, 6.611, 10.232], [9.432, 9.736, 11.878], [4.996, 2.465, 9.87], [0.05, 9.358, 8.962], [6.206, 3.454, 9.473], [5.054, 1.781, 12.622], [9.216, 1.783, 11.757], [1.034, 8.137, 12.882], [6.69, 4.342, 6.872], [7.545, 0.778, 5.248], [4.416, 7.71, 5.977], [2.776, 3.269, 6.251], [9.217, 0.475, 10.844], [5.593, 3.934, 8.014], [2.401, 5.958, 5.693], [9.656, 5.201, 7.523], [9.346, 6.672, 6.912], [9.737, 3.325, 14.014], [8.824, 0.057, 5.976], [2.624, 5.733, 11.522], [6.193, 6.88, 14.305], [0.511, 8.379, 10.21], [1.202, 10.078, 6.069], [2.55, 5.073, 8.149], [4.798, 6.534, 8.293], [9.183, 7.401, 12.314], [0.765, 3.345, 10.338], [6.364, 1.635, 6.004], [7.642, 2.642, 9.242], [6.475, 1.238, 7.587], [8.921, 3.126, 12.604], [3.366, 1.736, 6.358], [7.773, 1.135, 8.57], [0.888, 9.844, 7.659], [10.43, 8.359, 11.758], [8.456, 7.984, 7.237], [6.737, 3.186, 5.76], [3.1, 4.133, 11.285], [7.871, 0.255, 9.928], [1.851, 8.677, 5.475], [2.596, 0.866, 17.402], [4.534, 2.192, 23.327], [9.422, 1.966, 19.654], [8.003, 3.425, 19.613], [1.152, 8.775, 19.633], [2.783, 1.044, 23.751], [0.084, 8.372, 15.642], [6.522, 2.363, 15.861], [2.781, 10.11, 22.223], [6.286, 10.108, 22.222], [9.719, 4.649, 19.998], [4.533, 3.445, 21.745], [9.511, 5.638, 15.87], [6.286, 8.736, 23.692], [9.784, 8.735, 23.703], [8.044, 8.697, 21.74], [7.632, 7.47, 14.842], [2.781, 6.297, 23.752], [6.207, 5.079, 16.623], [4.534, 0.721, 21.936], [9.781, 4.855, 22.228], [8.033, 5.973, 21.932], [6.284, 1.044, 23.75], [2.743, 9.971, 20.114], [6.609, 6.062, 18.319], [4.533, 7.443, 23.324], [2.383, 5.929, 18.415], [1.025, 8.697, 21.74], [8.036, 3.447, 21.743], [9.856, 9.779, 19.992], [6.322, 9.975, 20.091], [6.866, 1.882, 18.876], [1.032, 0.724, 21.934], [2.78, 4.856, 22.23], [4.532, 5.97, 21.937], [0.892, 3.328, 19.642], [4.826, 7.191, 15.194], [6.285, 3.485, 23.698], [1.746, 1.777, 18.848], [8.036, 0.724, 21.931], [6.446, 5.339, 13.93], [2.901, 7.568, 19.471], [1.032, 3.446, 21.748], [2.779, 8.736, 23.691], [6.283, 6.295, 23.75], [8.036, 2.191, 23.325], [6.283, 4.857, 22.227], [4.795, 3.68, 16.331], [4.534, 8.696, 21.74], [6.546, 4.882, 19.936], [5.37, 7.465, 18.623], [5.952, 0.84, 17.283], [8.241, 7.134, 17.93], [5.482, 10.458, 15.341], [8.287, 4.278, 17.805], [8.035, 7.443, 23.323], [0.533, 7.044, 18.718], [9.779, 3.483, 23.701], [8.156, 0.286, 19.543], [4.352, 9.125, 14.419], [1.03, 7.444, 23.324], [2.457, 4.66, 19.993], [9.78, 6.291, 23.752], [9.784, 10.105, 22.225], [9.783, 1.04, 23.752], [1.031, 5.972, 21.936], [4.517, 8.955, 19.595], [1.419, 5.061, 14.506], [4.419, 10.156, 17.926], [9.756, 5.689, 17.839], [2.783, 3.486, 23.703], [1.032, 2.19, 23.33], [3.937, 9.931, 12.721], [2.662, 9.42, 15.441], [10.45, 6.578, 14.032], [0.896, 4.485, 17.928], [4.301, 2.086, 17.397], [6.723, 1.122, 14.02], [7.922, 4.188, 15.39], [8.542, 8.806, 16.257], [3.571, 5.031, 17.061], [5.243, 3.99, 12.49], [0.955, 5.678, 11.472], [1.289, 3.061, 14.462], [8.085, 10.181, 14.508], [7.764, 8.874, 13.014], [3.158, 5.809, 14.968], [4.016, 3.942, 14.58], [5.889, 8.005, 13.163], [7.413, 2.999, 13.24], [7.732, 10.277, 17.639], [9.217, 4.393, 11.602]]}, "structure_after_r2SCAN": {"cell_angstrom": [10.5, 10.5, 29.0], "elements": "O Si Si O O Si Si O O Si O O Si O O O O O Si O O O O O O O O O Si O O Si O O O Si Si O O O Si O O O Si O O Si O O Si Si Si O Si O O O O Si O O Si Si Si O Si Si O O O O Hf Hf O Hf Hf O O O Hf Hf O O O O O O O O O O Hf O O O Hf Hf Hf O O O O O O Hf O Hf O O O O O O O O O Hf Hf Hf O O O Hf O O O Hf O O Hf Hf Hf O O Hf O O Hf O O Hf O Hf O O Y O O Sc Y Y O Y O Sc O Sc Sc O O O O O", "tags": "10001011111010010011000010101010111011110000100001011100011010100010011012111211221212221212222112122111222112121122222121111112121121222211112211111111111111111111", "positions_angstrom": [[2.667, 1.627, 10.265], [2.773, 7.508, 6.129], [5.548, 6.995, 6.933], [3.584, 1.217, 7.874], [2.006, 6.614, 16.247], [3.217, 6.475, 8.639], [10.347, 4.574, 10.524], [3.08, 6.282, 12.896], [4.558, -0.134, 9.998], [4.82, -0.197, 11.609], [10.369, 0.252, 9.768], [2.497, 7.604, 7.728], [1.268, 8.018, 15.901], [8.548, 8.969, 5.971], [0.393, 4.509, 6.707], [2.167, 1.575, 15.614], [6.854, 7.806, 7.445], [10.115, 5.268, 9.07], [3.975, 1.256, 9.421], [6.34, 9.832, 11.98], [9.142, 8.653, 8.541], [6.147, 5.694, 6.171], [2.276, 0.732, 5.741], [8.913, 0.657, 7.508], [1.477, 2.241, 12.52], [10.33, 0.14, 5.364], [1.05, 9.005, 17.214], [8.212, 4.478, 7.415], [1.932, 2.762, 11.107], [4.796, 1.503, 5.591], [6.243, 4.406, 10.685], [2.027, 4.667, 6.661], [3.01, 6.554, 10.234], [9.262, 9.443, 11.715], [5.079, 2.341, 9.904], [0.05, 9.358, 8.962], [6.22, 3.424, 9.455], [4.848, 1.207, 12.46], [9.261, 1.539, 11.696], [0.707, 7.81, 12.803], [6.69, 4.342, 6.872], [7.545, 0.778, 5.248], [4.416, 7.71, 5.977], [2.776, 3.269, 6.251], [9.14, 0.26, 10.8], [5.593, 3.934, 8.014], [2.401, 5.958, 5.693], [9.656, 5.201, 7.523], [9.346, 6.672, 6.912], [9.536, 2.914, 13.98], [8.824, 0.057, 5.976], [2.497, 5.705, 11.515], [6.023, 6.344, 13.919], [0.549, 8.307, 10.119], [1.202, 10.078, 6.069], [2.55, 5.073, 8.149], [4.798, 6.534, 8.293], [9.017, 7.043, 11.786], [0.696, 3.251, 10.181], [6.364, 1.635, 6.004], [7.674, 2.639, 9.233], [6.475, 1.238, 7.587], [8.803, 2.799, 12.54], [3.366, 1.736, 6.358], [7.773, 1.135, 8.57], [0.888, 9.844, 7.659], [10.277, 8.089, 11.566], [8.456, 7.984, 7.237], [6.737, 3.186, 5.76], [2.974, 4.093, 11.317], [7.797, 0.194, 9.873], [1.851, 8.677, 5.475], [2.356, 0.256, 17.104], [4.074, 1.554, 22.861], [9.03, 1.352, 19.24], [7.557, 2.755, 19.176], [0.713, 8.194, 19.18], [2.323, 0.405, 23.286], [-0.218, 7.698, 15.337], [6.024, 1.653, 15.478], [2.321, 9.471, 21.758], [5.827, 9.47, 21.756], [9.259, 4.041, 19.553], [4.074, 2.806, 21.28], [9.072, 5.111, 15.545], [5.826, 8.097, 23.226], [9.324, 8.096, 23.238], [7.585, 8.058, 21.275], [7.543, 6.888, 14.261], [2.322, 5.658, 23.287], [5.622, 4.22, 16.289], [4.074, 0.082, 21.471], [9.322, 4.216, 21.762], [7.574, 5.334, 21.467], [5.825, 0.405, 23.284], [2.332, 9.386, 19.614], [6.048, 5.336, 17.877], [4.074, 6.804, 22.858], [1.944, 5.328, 18.044], [0.566, 8.058, 21.275], [7.576, 2.808, 21.278], [9.419, 9.155, 19.541], [5.851, 9.296, 19.613], [6.517, 1.19, 18.447], [0.573, 0.085, 21.469], [2.321, 4.217, 21.765], [4.073, 5.332, 21.472], [0.42, 2.7, 19.194], [4.791, 6.683, 14.958], [5.826, 2.846, 23.233], [1.288, 1.173, 18.38], [7.576, 0.085, 21.466], [6.212, 4.778, 13.668], [2.369, 6.93, 19.202], [0.573, 2.807, 21.282], [2.32, 8.097, 23.226], [5.824, 5.656, 23.285], [7.576, 1.552, 22.86], [5.824, 4.218, 21.762], [4.161, 2.842, 15.962], [4.075, 8.057, 21.275], [6.088, 4.206, 19.505], [4.706, 6.633, 18.227], [5.566, 0.076, 16.852], [7.655, 6.461, 17.511], [5.133, 9.73, 14.892], [7.843, 3.633, 17.391], [7.576, 6.804, 22.858], [0.075, 6.499, 18.223], [9.32, 2.844, 23.236], [7.71, -0.37, 19.13], [3.956, 8.392, 13.912], [0.57, 6.805, 22.859], [2.006, 4.019, 19.568], [9.321, 5.652, 23.287], [9.324, 9.466, 21.76], [9.324, 0.401, 23.287], [0.572, 5.333, 21.471], [4.048, 8.251, 19.156], [1.194, 4.748, 14.261], [4.013, 9.382, 17.432], [9.279, 5.108, 17.502], [2.324, 2.847, 23.237], [0.573, 1.551, 22.864], [3.705, 9.351, 12.253], [2.324, 8.858, 14.999], [10.062, 6.052, 13.68], [0.443, 3.908, 17.504], [4.072, 1.379, 17.36], [6.457, 0.481, 13.768], [7.487, 3.57, 15.164], [8.233, 8.122, 15.902], [3.091, 4.329, 16.708], [5.12, 3.399, 12.279], [0.844, 5.536, 11.419], [1.142, 2.786, 14.325], [7.814, 9.567, 14.202], [7.53, 8.327, 12.602], [2.979, 5.379, 14.82], [3.682, 3.525, 14.158], [5.656, 7.398, 12.742], [7.256, 2.491, 13.002], [7.341, 9.568, 17.233], [9.189, 4.155, 11.642]]}, "run_times": ["melt and quench of 2 cells with the learned potential PET-MAD, 64 runs (164 atoms): 2,066 to 5,312 s each on 4 vCPUs (AMD EPYC, Intel Xeon).", "r²SCAN relaxation, 128 runs (164 atoms): 88 to 698 s each on 16 vCPUs (AMD EPYC, Intel Xeon).", "HSE06 single point, 4 runs (164 atoms): 453 to 908 s each on 16 vCPUs (AMD EPYC, Intel Xeon)."]}